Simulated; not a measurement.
{"formula": "AgPS", "space_group": "Pnma", "property": "surface energy and band edges", "of": {"face": "(0 1 0)", "termination": "AgPS, with AgPS at 1.77 Å beneath it as cut"}, "method": {"name": "r²SCAN on a slab, with HSE06 for the band edges that are marked so", "program": "dft", "known_error": "In our tests on ten faces, ionisation energies were on average 0.4 eV off in HSE06 and 0.8 in r²SCAN, and up to 1.1 and 1.7 too low (MgO), and seven faces' affinities 0.3 and 0.4 eV off on average, and up to 0.9 and 1.2; the surface energy is untested."}, "notes": ["The band edges given are the crystal's own.", "Broken P–P bonds may be left dangling, and a face that rebonds can have a far lower energy and other band edges.", "The surface stress is rough: in our test on one face of a metal, it went from 0.8 to 1.9 N/m with the mesh and the thickness.", "The cut breaks 5.7 Ag–S (2.61 Å) and 2.8 P–P (2.31 Å) bonds per nm², for the two new faces together.", "The slab is bare and stoichiometric. A learned potential (PET-OMat) chose its cut and starting positions, from which r²SCAN relaxed it, with its middle held. A reconstruction may have been missed.", "The remaining notes are on the crystal's structure and ground state.", "r²SCAN puts Cu's and Ag's filled d levels too high, so such a compound's gap is typically 0.6 to 1.1 eV too narrow, and can close."], "caution": "Some of these results are doubtful; see the notes after them.", "values": {"surface_energy_J_per_m2": 0.41, "ionisation_energy_eV": 5.17, "electron_affinity_eV": 4.81, "ionisation_energy_hse06_eV": 5.45, "electron_affinity_hse06_eV": 4.57, "work_function_eV": 5.26, "gap_at_face_eV": 0.0, "tensile_surface_stress_averaged_over_directions_N_per_m": 0.7, "outer_atoms_move_out_from_slab_middle_A": {"Ag": -0.52, "P": -0.12, "S": 0.21}}, "structure": {"cell": {"a": 11.992, "b": 3.541, "c": 5.878}, "sites": [["Ag", "4c", 0.1468, 0.25, 0.0913], ["P", "4c", 0.0013, 0.25, 0.3739], ["S", "4c", 0.3428, 0.25, 0.2666]], "relaxed_in": "r²SCAN", "starting_structure": "a calculated one from the Alexandria database", "slab": {"atoms": 60, "thickness_A": 17.7, "surface_cell": {"a": 5.88, "b": 11.99, "gamma": 90.0}}}, "ground_state": {"method": "r²SCAN", "program": "dft", "energy_above_hull_meV_per_atom": 35, "magnetic_order": "none"}, "notes_on_the_results": {"notes": ["Those differ slightly, which adds to the error of any difference between the runs, and can by itself fail a check.", "The face has states of its own at the Fermi level. Moments or a larger reconstruction could open a gap and lower the energy.", "HSE06 was run on a mesh that is coarse for a slab with no gap, so its band edges are less sure.", "The surface stress isn't converged with thickness: a thinner slab gives 0.4 N/m."]}, "run_times": {"this_property": ["The learned potential PET-OMat, first guess at the structure, which DFT may not use (12 atoms): 10 s on 4 vCPUs (AMD EPYC).", "The learned potential PET-OMat, screening and relaxations of candidate slabs, 3 runs (at most 128 atoms): from 58 s (1 face) to 5.2 min (12 faces) on 16 vCPUs, summing to 7.5 min.", "r²SCAN relaxation in a fixed cell (12 atoms, 28 k-points, cell with vacuum, 6 steps): 35 s on 4 vCPUs (AMD EPYC).", "r²SCAN relaxation in a fixed cell, 7 runs (cell with vacuum): from 22 s (24 atoms, 28 k-points, 5 steps) to 2.6 min (72 atoms, 24 k-points, 6 steps) on 16 vCPUs (AMD EPYC), summing to 7.6 min.", "r²SCAN single point, 4 runs: from 9 s (12 atoms, 15 k-points, cell with vacuum) to 52 s (24 atoms, 40 k-points, cell with vacuum) on 4 vCPUs (AMD EPYC), summing to 95 s.", "r²SCAN single point, 8 runs: from 12 s (36 atoms, 8 k-points, cell with vacuum) to 69 s (72 atoms, 40 k-points, cell with vacuum) on 16 vCPUs (AMD EPYC), summing to 4.6 min.", "r²SCAN single point with band energies (24 atoms, 40 k-points, bands at 37 k-points, cell with vacuum): 28 s on 16 vCPUs (AMD EPYC).", "r²SCAN single point with band energies, 2 runs (12 atoms, bands at 1 k-point): 9 s (64 k-points) and 11 s (120 k-points) on 4 vCPUs (AMD EPYC).", "HSE06 single point with band energies (12 atoms, 64 k-points, bands at 1 k-point): 17 s on 16 vCPUs (AMD EPYC).", "HSE06 single point (12 atoms, 64 k-points): 48 s on 16 vCPUs (Intel Xeon).", "HSE06 single point, 3 runs (cell with vacuum): from 21 s (12 atoms, 15 k-points) to 3.0 min (48 atoms, 6 k-points) on 16 vCPUs (AMD EPYC), summing to 5.1 min.", "Together these used 7.2 vCPU-hours.", "These runs were for 3 cuts of its faces together."]}}